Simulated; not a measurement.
{"formula": "DyCo4B4", "space_group": "P4_2/nmc", "property": "magnetic moments under pressure", "method": {"name": "r²SCAN, from cells of slightly less and more volume with the shape and atoms relaxed, at 0 K", "program": "our DFT code", "known_error": "In our tests of r²SCAN on three strongly magnetic metals, the net moment's fall with pressure was within 12% of the measured one in two of them, but three times too small in YFe₂, and in 29 crystals whose d ln m/d ln V was 1 or more, another meta-GGA found no magnetic order in half, and typically differed by a factor of two in the rest; none of those tests used our PAW files with 4f in the core."}, "notes": ["The remaining notes are on the crystal's structure and ground state.", "A real form can lie above another if it is made at high pressure or temperature. DFT can also misrank two forms, as r²SCAN puts rutile above anatase, and hcp Co above bcc.", "Dy is calculated as trivalent, with its 4f electrons held in the core, so their moment and levels are left out. Its PAW file is pslibrary's, regenerated with an added f projector that was set by agreement with VASP.", "r²SCAN puts the magnetic metals Cr, Fe and Co too low in energy beside many of their compounds, so one that has been made can seem unstable, most of all where that element is among its competing phases.", "r²SCAN can give a metal moments that are too large, or that the real one lacks, and can choose the wrong order."], "caution": "The crystal's structure or ground state is in some doubt; see the notes after the results.", "values": {"log_moment_slope_with_log_volume": 2.5, "hydrostatic_bulk_modulus_GPa": 236}, "structure": {"origin_choice": 2, "cell": {"a": 4.99, "c": 6.92}, "sites": [["Dy", "2a", 0.75, 0.25, 0.75], ["Co", "8g", 0.25, 0.5043, 0.6156], ["B", "8g", 0.25, 0.0744, 0.9097]], "relaxed_in": "r²SCAN", "starting_structure": "a calculated one from the Materials Project"}, "ground_state": {"method": "r²SCAN", "program": "our DFT code", "energy_above_hull_meV_per_atom": 11, "magnetic_order_without_4f_moments": "antiferromagnetic", "kind_of_order_is_decided_in_this_method": false}, "notes_on_the_results": {"notes": ["With 2% less and more volume (steps of 0.02 in ln V), and the shape and atoms relaxed, in the same magnetic order, the pressure changes by +4.92 and −4.51 GPa, which is a bulk modulus of 236 GPa. Each 1% of volume changes a by 0.34% and c by 0.32%.", "The integral of the spin density's size, which is 0.35 μB per atom, changes by −4.99% when squeezed and by +5.01% when stretched, so d ln m/d ln V is 2.50.", "The remaining notes are on the crystal's structure and ground state.", "The crystal lies 11 meV per atom above another structure of this formula, one built by analogy with a form of SmCo₄B₄, in space group P4_2/n.", "The magnetic order is undecided, since the lowest states are too close to rank with confidence.", "In its magnetic order, a distortion strains the crystal by up to 0.5% and shifts atoms by up to 0.05 Å, which is averaged out in the structure that is given."]}, "run_times": {"this_property": ["Our DFT code, r²SCAN relaxation in a fixed cell, 7 runs (36 atoms, 250 k-points, spin-polarised): from 85 s (2 steps) to 2.8 min (5 steps) on 16 vCPUs (AMD EPYC), summing to 15 min."]}}